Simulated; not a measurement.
{"formula": "KLuTe2", "space_group": "R-3m", "property": "spin–orbit splittings at the band edges", "method": {"name": "r²SCAN with spin–orbit coupling", "program": "dft", "known_error": "In our tests on 11 semiconductors with no atom heavier than tellurium, r²SCAN's split-off energies were typically 5% under the measured ones (in Carrier and Wei, arXiv:cond-mat/0403409), while its gaps are usually too narrow, and its spin splittings have had only one test against measurement (Sakano et al., arXiv:1205.3005)."}, "notes": ["The bands, and so the gap, were made self-consistent with spin–orbit coupling, with no atom moved.", "The crystal has an inversion, which with time reversal keeps every level twofold, so no band's spins are split.", "Coordinates of k are in the reciprocal axes of the conventional cell.", "The remaining notes are on the crystal's structure and ground state.", "The gap in r²SCAN+rVV10 is typically 20 to 30% too narrow, by our tests.", "With spin–orbit coupling a gap in r²SCAN+rVV10 is usually too narrow, so it needn't be nearer the real one than the gap without."], "caution": "Some of these results are doubtful; see the notes after them.", "values": {"r²SCAN_gap_without_the_coupling_eV": 1.64, "r²SCAN_gap_with_the_coupling_eV": 1.34, "valence_top_at": "Γ", "conduction_bottom_at": "zone-boundary point k = (0, 0.5, 1)", "valence_spin_splitting_meV": 0, "valence_spin_splitting_coefficient_α_eV_Å": 0, "conduction_spin_splitting_meV": 0, "conduction_spin_splitting_coefficient_α_eV_Å": 0}, "structure": {"cell": {"a": 4.386, "c": 24.275}, "sites": [["K", "3a", 0, 0, 0], ["Lu", "3b", 0, 0, 0.5], ["Te", "6c", 0, 0, 0.2359]], "relaxed_in": "r²SCAN+rVV10", "starting_structure": "a calculated one, made by putting other elements into a structure from the Materials Project or the Crystallography Open Database and relaxing it with the learned potential PET-OMat"}, "ground_state": {"method": "r²SCAN+rVV10", "program": "dft", "energy_above_hull_meV_per_atom": 0, "magnetic_order": "none"}, "notes_on_the_results": {"notes": ["Without the coupling, the valence edge at Γ has three levels within 470 meV. With it, the second pair of levels there lies 292 meV lower than the first, and the third 1.14 eV lower. The closest fit to one threefold level has a split-off energy of 910 meV. That doesn't count as a value, since levels so far apart may be unrelated, and fit by chance.", "Without the coupling, the conduction edge isn't a threefold level that lies clear of the other bands, so it gets no split-off energy."]}, "run_times": {"this_property": ["r²SCAN single point, 2 runs (4 atoms): 3 s (81 k-points) and 6 s (338 k-points) on 4 vCPUs.", "r²SCAN single point with band energies, 2 runs (4 atoms, 81 k-points): 4 s (bands at 8 k-points) and 5 s (bands at 51 k-points) on 4 vCPUs.", "r²SCAN+SOC single point with band energies (4 atoms, 81 k-points, with a search for the band edges over many further k-points): 8 s on 16 vCPUs (AMD EPYC).", "Together these used 3.3 vCPU-minutes."]}}